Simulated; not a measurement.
{"formula": "SnP2O6F2", "space_group": "P-3", "property": "refractive index and optical absorption", "method": {"name": "r²SCAN+rVV10 by independent particles, moved to HSE06's gap, without excitons, local fields, phonons or spin–orbit coupling", "program": "dft", "known_error": "In our tests on 54 crystals with direct gaps over 1.2 eV, it missed the refractive index measured below the gap by 3% on average, while Abbe numbers were about a quarter too high, and absorption near the edge was often only half the measured."}, "notes": ["Local fields would lower the index and the absorption most for light polarised perpendicular to its layers. In our tests on four layered semiconductors, that index less the one within the layers was 0.2 to 0.6 too high, so a large birefringence may be half the real one, and a small one many times too small or of the wrong sign.", "The onsets share the error of HSE06's gap. In our tests on 19 crystals other than halides to which it gave over 6 eV, HSE06 missed the measured gap, mostly an edge of absorption, by 0.65 eV on average, and was usually too narrow.", "The remaining notes are on the crystal's structure and ground state.", "The gap in r²SCAN+rVV10 is typically 20 to 30% too narrow, by our tests."], "caution": "The crystal's structure or ground state is in some doubt; see the notes after the results.", "structure": {"cell": {"a": 5.005, "c": 6.66}, "sites": [["Sn", "1a", 0, 0, 0], ["P", "2d", "1/3", "2/3", 0.2386], ["O", "6g", 0.0645, 0.356, 0.1785], ["F", "2d", "1/3", "2/3", 0.4699]], "relaxed_in": "r²SCAN+rVV10", "starting_structure": "a calculated one from the Open Quantum Materials Database"}, "values": {"refractive_index_at_long_wavelengths": 1.56, "electronic_permittivity": 2.43, "refractive_index_at_589_nm": 1.57, "refractive_index_at_589_nm_by_polarisation": {"across c": 1.58, "along c": 1.54}, "birefringence_at_long_wavelengths": 0.038, "birefringence_at_589_nm": 0.04, "abbe_number": 78, "onset_of_direct_absorption_at_1_per_μm_eV": 7.3, "onset_above_band_gap_eV": 0.66, "onset_of_direct_absorption_at_10_per_μm_eV": 7.67, "direct_absorption_at_589_nm_per_μm": 0, "efficiency_of_an_ideal_solar_cell_0.5_μm_thick_by_direct_absorption_percent": 0.0}, "ground_state": {"method": "r²SCAN+rVV10", "program": "dft", "energy_above_hull_meV_per_atom": 0, "magnetic_order": "none"}, "notes_on_the_results": {"notes": ["Every transition is moved up by 1.26 eV, which makes the least direct gap 6.89 eV, as in HSE06. The band gap in HSE06 is 6.64 eV, and without phonons nothing is absorbed between the two.", "The transition across r²SCAN+rVV10's least direct gap, at Γ, is forbidden or nearly so: its Kane energy 2|p|²/m is under 0.01 eV. The first transition at that point whose mean Kane energy is 1 eV or more lies 1.39 eV higher.", "Direct absorption that is under 1 per μm, but can still matter in a thick piece, begins at the least direct gap of 6.89 eV.", "Some polarisation reaches 1 per μm at 7.25 eV, and at 7.56 eV all of them do, a spread of 0.31 eV. By axis, it is first reached at 7.25 eV across c and 7.56 eV along c.", "Up to 14 eV, the mean ε₂, smoothed, has peaks of 1.6 at 7.9 eV, 1.2 at 9.0 eV, 3.7 at 12.3 eV and 3.2 at 13.4 eV.", "The remaining notes are on the crystal's structure and ground state.", "The crystal's relaxation moved far from the starting structure."]}, "run_times": {"this_property": ["HSE06 single point with band energies (11 atoms, 36 k-points, bands at 2 k-points): 9 s on 16 vCPUs (AMD EPYC).", "r²SCAN+rVV10 single point with independent-particle optics, 2 runs (11 atoms, 150 k-points): 10 s (1 k-point for the optics, 23 empty bands) and 5.8 min (35 empty bands) on 4 vCPUs (AMD EPYC).", "Together these used 26 vCPU-minutes."]}}